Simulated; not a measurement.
{"formula": "La4Bi2S9", "space_group": "Pnma", "property": "point defect", "of": {"defect": "interstitial La"}, "method": {"name": "HSE06 supercell at one k-point, with the atoms held where r²SCAN+rVV10 left them after a search in PBEsol, and corrected for its size", "program": "VASP 6.6.1, with our DFT code for the band gap and the permittivities, and pydefect 0.10.1 for the correction"}, "notes": ["Charges from +3 to +1 were calculated, in a supercell of 180 atoms whose images lie 12.1 Å apart. There, at one mean-value k-point, away from Γ, VASP relaxed six defect structures with PBEsol, and then, with r²SCAN+rVV10, the best at each charge that the defect held. A relaxation stops, often at its first step in the second functional, once it is predicted to gain under 4 meV more in the first or 8 meV in the second, and that gain is counted. One that runs out of steps may have up to 50 meV left. The size correction (after Kumagai and Oba) uses a static permittivity of 23 to 30 by axis.", "Only its likeliest places were calculated, so a lower one may have been missed. Only the nearest neighbours are listed, so longer bonds may be left out.", "A shallow level's depth isn't the hybrid's own, since the model takes its mass and permittivity from the study in r²SCAN."], "caution": "Some of these results are doubtful; see the notes after them.", "values": {"host_band_gap_eV": 1.71, "stable_charges": [3, 2, 1, 0], "further_charges_may_be_stable": true, "transition_levels": [{"charges": "+3/+2", "above_valence_band_eV": 1.56, "below_conduction_band_eV": 0.15, "kind": "shallow donor"}, {"charges": "+2/+1", "above_valence_band_eV": 1.64, "below_conduction_band_eV": 0.07, "kind": "shallow donor"}, {"charges": "+1/0", "above_valence_band_eV": 1.69, "below_conduction_band_eV": 0.02, "kind": "shallow donor"}]}, "structure": {"cell": {"a": 28.467, "b": 4.025, "c": 12.907}, "sites": [["La", "4c", 0.0509, 0.25, 0.2444], ["La", "4c", 0.1866, 0.25, 0.1124], ["La", "4c", 0.3075, 0.25, 0.9319], ["La", "4c", 0.3206, 0.25, 0.2674], ["Bi", "4c", 0.0606, 0.25, 0.5742], ["Bi", "4c", 0.4344, 0.25, 0.4445], ["S", "4c", 0.1341, 0.25, 0.9013], ["S", "4c", 0.1453, 0.25, 0.322], ["S", "4c", 0.1574, 0.25, 0.598], ["S", "4c", 0.2558, 0.25, 0.7358], ["S", "4c", 0.2687, 0.25, 0.469], ["S", "4c", 0.3881, 0.25, 0.6286], ["S", "4c", 0.4396, 0.25, 0.2115], ["S", "4c", 0.4602, 0.25, 0.9049], ["S", "4c", 0.4987, 0.25, 0.6119]], "relaxed_in": "r²SCAN+rVV10", "starting_structure": "a calculated one from the Materials Project"}, "ground_state": {"method": "r²SCAN+rVV10", "program": "our DFT code", "energy_above_hull_meV_per_atom": 13, "magnetic_order": "none"}, "notes_on_the_results": {"notes": ["VASP then ran HSE06 on two of the defect's structures and on the perfect cell, with the atoms held. Those are the states that were stable in r²SCAN or might become so, with any other spin that lay lowest in PBEsol but that neither of the two could hold, and the hybrid hasn't tested any other charge. The valence-band top is the perfect cell's highest level, moved by r²SCAN's step from its k-point to the true top, and the gap of 1.7 eV is HSE06's by our DFT code. These values leave out spin–orbit coupling, which narrows the ground state's gap by 0.03 eV.", "As the Fermi level rises through the gap, the defect's charge goes from +3 to +2, then +1, then 0. (+3/+2) is shallow: no deeper state of its electron was found, and a hydrogen-like model with a calculated band mass of 0.86 free-electron masses binds it by roughly 0.15 eV. (+2/+1) is shallow: no deeper state of its electron was found, and a hydrogen-like model with a calculated band mass of 0.86 free-electron masses binds it by roughly 0.068 eV. (+1/0) is shallow: no supercell had that charge, and a hydrogen-like model with a calculated band mass of 0.86 free-electron masses binds it by roughly 0.017 eV. No negative state was found to be stable in the gap.", "Counting from the valence-band top, the study from r²SCAN+rVV10's energies, in the same gap, has (+3/+2) shallow, about 0.15 eV from the conduction-band bottom by a hydrogen-like model; (+2/+1) shallow, about 0.068 eV from the conduction-band bottom by a hydrogen-like model; (+1/0) shallow, about 0.017 eV from the conduction-band bottom by a hydrogen-like model.", "At a charge of +3, it has 6 S at 2.72 to 3.12 Å, 2 Bi at 3.21 Å and 1 La at 3.24 Å, and one La atom has moved 0.9 Å away from it.", "In HSE06 some of the charge is in a band at a charge of +2, so that state is left out.", "Where La has a partly filled d or f shell, its levels are less sure, since its structures and spins come from semilocal functionals, and a hybrid too can misplace such a shell. Much of the conduction-band bottom lies on La, whose 4f levels r²SCAN+rVV10 misplaces, so the defect's levels are less sure than usual. No run was made at a charge of 0, so a deeper state there isn't ruled out. No run was made at a negative charge, since the search stops where PBEsol shows no level of the defect's own for more electrons, so such a state isn't ruled out.", "These further numbers aren't settled. A state at a charge of +2 isn't counted, since some of the charge is in a band. If it is counted, then by HSE06's own states, at +3 and +2, (+3/+2) lies 0.01 eV below the conduction-band bottom. The energy of so spread an electron depends on the cell. At its one k-point, the perfect crystal's lowest empty level lies 0.23 eV above the conduction-band bottom, and the electron gains up to 0.03 eV by exchange with itself.", "The remaining notes are on the crystal's structure and ground state.", "Spin–orbit coupling narrows the gap in r²SCAN+rVV10 little, if at all. In our tests on such compounds of Pb, Bi or Po, that gap was typically 20 to 30% narrower than HSE06's, which may itself be too wide."], "on_the_method": {"known_error": "This sort of defect wasn't checked systematically, but donors' levels deeper than 0.1 eV were 0.3 eV from measured ones on average, and anion vacancies' 0.5 eV."}}, "run_times": {"this_property": ["Our DFT code, r²SCAN single point, 2 runs (60 atoms): 23 s (10 k-points) and 47 s (28 k-points) on 16 vCPUs (AMD EPYC).", "Our DFT code, r²SCAN single point with band energies, 2 runs (60 atoms, 10 k-points): 35 s (bands at 9 k-points) and 99 s (bands at 40 k-points) on 16 vCPUs (AMD EPYC).", "Our DFT code, HSE06 single point (60 atoms, 6 k-points): 12 min on 32 vCPUs (AMD EPYC).", "Our DFT code, r²SCAN single point with band energies (60 atoms, 21 k-points, bands at 4 k-points): 21 s on 16 vCPUs (AMD EPYC).", "Our DFT code, r²SCAN DFPT Γ-point phonons, permittivity and Born charges with their ground state (60 atoms, 16 k-points, further k-points of its own for the field's response): 15 min on 16 vCPUs (AMD EPYC).", "pydefect, finite-size charge corrections, 10 runs: 2 to 4 s each on 4 vCPUs (AMD EPYC), summing to 30 s.", "Its runs, timed or not, include those on the perfect crystal, and the semilocal search for the defect's structures."]}}